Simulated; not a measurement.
{"formula": "Mg3NiO4", "space_group": "Cmmm", "property": "magnetic ground state among collinear orders", "method": {"name": "r²SCAN+U (U = 2.4 eV on Ni)", "program": "dft", "known_error": "On oxides and halides with a U in our tests, it told rightly whether a magnet has a net moment or is an antiferromagnet in 158 of 184, missed measured ordered moments by 0.3 μB on average, and gave an order to 10 of 11 that really have none. Its competing phases and elements may have used one too. Put on one zero, their energies agreed within 0.13 meV per atom in nine of ten, but about one magnetic run in fifty ended in another state."}, "notes": ["The moments are spins alone, and a site's is that within a sphere whose radius is about 0.4 of its atom's shortest bond.", "A label such as O1 counts that element's sites, in the structure's order.", "In our tests on oxides of divalent Mn or Ni, the gap in r²SCAN with a U was mostly too narrow, by up to 1.8 eV."], "caution": "Some of these results are doubtful; see the notes after them.", "values": {"magnetic_order": "antiferromagnetic", "kind_of_order_is_decided_in_this_method": true, "net_moment_μB_per_formula_unit": 0.0, "site_moments_μB": {"Ni": [1.69, -1.69], "O1": [0.08, -0.08], "O2": [0.04, -0.04]}, "list_of_orders": [{"order": "the ground state's order (spins opposed in none of the Ni–Ni pairs at 2.97 Å and all at 5.14 Å)", "energy_meV_per_magnetic_atom": -3.2}, {"order": "spins opposed in none of the Ni–Ni pairs at 2.97 Å and half at 5.14 Å", "energy_meV_per_magnetic_atom": -2.7}, {"order": "spins opposed in half of the Ni–Ni pairs at 2.97 Å and half at 5.14 Å", "energy_meV_per_magnetic_atom": -0.8}, {"order": "parallel spins", "energy_meV_per_magnetic_atom": 0}, {"order": "spins opposed in all of the Ni–Ni pairs at 2.97 Å and none at 5.14 Å", "energy_meV_per_magnetic_atom": 1.5}]}, "structure": {"cell": {"a": 5.927, "b": 8.39, "c": 2.973}, "sites": [["Mg", "2a", 0, 0, 0], ["Mg", "4f", 0.25, 0.25, 0.5], ["Ni", "2b", 0.5, 0, 0], ["O", "4h", 0.2478, 0, 0.5], ["O", "4i", 0, 0.2484, 0]], "relaxed_in": "r²SCAN+U (U = 2.4 eV on Ni)", "starting_structure": "a calculated one from the Open Quantum Materials Database"}, "ground_state": {"method": "r²SCAN+U", "program": "dft", "energy_above_hull_meV_per_atom": 8}, "notes_on_the_results": {"notes": ["By their coarse meshes of k-points, the list's energies can be several meV off.", "The crystal lies 8 meV per atom above another structure of this formula, one from the Materials Project in space group Pm-3m.", "Spins are parallel out to 2.97 Å, and opposed in all of the Ni–Ni pairs at 5.14 Å and in 2/3 at 5.94 Å. The spins form alternating (010) layers, 4.2 Å apart.", "This is the lowest state found from eight collinear starts. The list's distances and energies, per Ni, are from rougher runs with fewer k-points, on the structure relaxed from parallel spins. With the full k-points, and relaxed only where that promised a gain, this state lies 3.2 meV per Ni below parallel spins. Relaxing this order promised next to no gain, so its structure is the one to which the parallel start relaxed. The list leaves out further states, from +2.6 up."]}}